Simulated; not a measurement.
{"material": "amorphous La₄₉Ti₂₃Zr₁₆Hf₁₂ oxide", "nominal_atomic_percent": {"Hf": 4.36, "La": 17.79, "O": 63.7, "Ti": 8.35, "Zr": 5.81}, "how_its_cells_were_made": "The learned potential PET-MAD-S 1.6 cooled 6 melts of about 101 atoms (starting temperature 3700 to 4300 K) at 81 to 95 K/ps, with its pressure corrected to DFT's, to 45% of their starting temperature, and then to 300 K in a few ps. VASP, in r²SCAN+rVV10 without spin, then relaxed each glass's atoms and volume at 0 K. Springs kept the hot anions from pairing. So fast a quench leaves more disorder than a real glass has, and the composition may really crystallise or unmix.", "cells": 5, "density": {"method": "The volume that VASP's r²SCAN+rVV10 gave after the learned potential's quench.", "known_error": "It was 4% from the measured density (root mean square) in 45 oxide glasses and dense films.", "g_per_cm3": 6.08}, "thermal_conductivity": {"method": "Calculated by the harmonic theory of Allen and Feldman, in r²SCAN+rVV10 without spin, by our plane-wave PAW DFT code. That relaxed each cell's atoms again at its volume, to 0.003 eV/Å, and found its force constants by perturbation theory, at 500 eV and Γ. They were interpolated to 4×4×4 wavevectors, with the long-ranged forces of the Born charges. A mode's diffusivity sums its couplings to the others by the heat flux, and we gave that sum's delta function a Gaussian's standard deviation of 0.96 to 1 meV, which is four spacings of the lower half of the modes. The modes have Bose–Einstein statistics, and the structure is frozen at every temperature. Anharmonicity, the long free paths of sound waves, any electrons' heat and a film's interfaces are left out.", "known_error": "It usually reads low, and it failed its check on films. For about 55 bulk oxide glasses at room temperature, it gave a median 0.8 of the measured value, and 0.65 to 1.1 for eight in ten. About a quarter of those were measured as diffusivities, which we multiplied by our own heat capacities. For 19 oxide and nitride films the median was 0.8 too, but that range was 0.5 to 1.6, and it predicted the changes between one laboratory's films no better than assuming none. In–Zn and In–Ga–Zn oxides read 0.45 to 0.75, and no oxide of Hf or Zr could be checked. Other temperatures are nearly unchecked, and the cold values can be much lower still, as Si₃N₄'s was at 100 K.", "numerical_tests": "In tests on three to fourteen oxide cells each, other k-points, a higher cutoff or HSE06 moved the value at 300 K by under 2%. Twice the atoms moved Al₂O₃'s by 2%, and SiO₂'s by −1 ± 8%. VASP's force constants, with our own sum, agreed within 3% in two cells.", "cautions": ["Some of these results are doubtful; see the notes after them."], "at_300_k_w_per_m_k": 0.8, "its_standard_error_over_the_cells": 0.02, "by_cell_at_300_k_w_per_m_k": {"1": 0.85, "2": 0.784, "3": 0.831, "4": 0.736, "5": 0.798}, "thermal_diffusivity_at_300_k_mm2_per_s": 0.347, "by_temperature_w_per_m_k": {"100 K": 0.413, "150 K": 0.563, "200 K": 0.671, "250 K": 0.747, "300 K": 0.8, "400 K": 0.864, "500 K": 0.9, "600 K": 0.921}, "notes_on_the_results": {"cautions": ["In cells 1 and 3, some interpolated modes away from Γ are imaginary, and are left out."]}}, "minimum_thermal_conductivity": {"method": "Cahill and Pohl's formula, for comparison, with the speeds of sound from Voigt's averages of VASP's r²SCAN+rVV10 elastic constants. For those a learned potential proposed how the ions follow a strain.", "known_error": "For about 75 oxides and nitrides, the value at 300 K was a median 1.0 times the measured one, and 0.7 to 1.6 for eight in ten. Such cells' Young's moduli average about a fifth under the measured ones, so the speeds are probably a tenth low.", "longitudinal_and_transverse_speeds_km_per_s": [5.06, 2.54], "at_300_k_w_per_m_k": 0.86, "at_high_temperature_w_per_m_k": 0.96}, "thermodynamics": {"method": "Our harmonic sums over the same r²SCAN+rVV10 modes of our DFT code, at constant volume.", "known_error": "They weren't checked against measurements. They leave out anharmonicity, expansion, the glass transition and the configurational entropy.", "heat_capacity_j_per_g_k": {"100 K": 0.17, "150 K": 0.25, "200 K": 0.308, "250 K": 0.35, "300 K": 0.379, "400 K": 0.416, "500 K": 0.436, "600 K": 0.448}, "vibrational_entropy_at_300_k_j_per_k_and_mole_of_atoms": 22.1, "zero_point_energy_mev_per_atom": 61.2}, "vibrations": {"method": "Our sums over the same harmonic r²SCAN+rVV10 modes and Allen–Feldman diffusivities of our DFT code, with the cells pooled. A participation ratio is 1 where all atoms share a mode's energy equally.", "known_error": "They weren't checked against measurements. In four cells of various glasses, VASP's wavenumbers agreed within about 5 cm⁻¹ (root mean square). So small a cell describes the lowest band poorly, and overstates a localised mode's participation ratio.", "columns": ["per cent of the modes", "their mean diffusivity in mm²/s", "per cent of the conductivity at 300 K", "their mean participation ratio at Γ", "per cent of the infrared intensity at Γ, by the Born charges of every cell"], "by_wavenumber_per_cm": {"0 to 50": [2.1, 0.862, 6.6, 0.19, 0.3], "50 to 100": [9.4, 0.48, 16.3, 0.23, 1.4], "100 to 150": [10.9, 0.392, 15.1, 0.28, 2.9], "150 to 200": [9.6, 0.323, 10.7, 0.38, 6.9], "200 to 250": [9.1, 0.278, 8.4, 0.4, 8.9], "250 to 300": [8.8, 0.279, 7.7, 0.39, 11.3], "300 to 350": [8.5, 0.3, 7.6, 0.37, 13.9], "350 to 400": [7.6, 0.322, 6.9, 0.37, 12.8], "400 to 450": [7.0, 0.304, 5.5, 0.35, 8.1], "450 to 500": [6.3, 0.289, 4.4, 0.31, 8.3], "500 to 550": [5.4, 0.322, 3.9, 0.29, 7.1], "550 to 600": [4.1, 0.31, 2.6, 0.28, 5.9], "600 to 650": [3.0, 0.341, 1.8, 0.26, 4.4], "650 to 700": [2.8, 0.3, 1.3, 0.24, 3.4], "700 to 750": [2.6, 0.236, 0.9, 0.18, 2.1], "750 to 800": [1.9, 0.13, 0.3, 0.11, 1.2], "800 to 850": [0.8, 0.079, 0.1, 0.05, 1.1], "850 to 900": [0.1, 0.015, 0.0, 0.04, 0.1]}}, "dielectric_response": {"method": "Perturbation theory in r²SCAN+rVV10 by our DFT code, on a shifted 2×2×2 mesh, with the ions' part from the harmonic modes at Γ. One soft mode can dominate that part in a cell, so these are medians over every cell.", "known_error": "These weren't themselves checked against measurements. In 356 oxide cells both constants were a median 2% above those of a method in VASP, whose static constant erred by about 25% against measured oxides. That one was 1.6 to 1.8 times too high for five of nine films with much La or Zr, and only 0.4 to 0.6 of the four highest measured constants, those of Nb₂O₅, SrTa₂O₆, LaLuO₃ and a bismuth borate.", "electronic_dielectric_constant": 4.49, "static_dielectric_constant": 22.4, "mean_born_charges_e": {"Hf": 4.88, "La": 4.24, "O": -2.56, "Ti": 4.44, "Zr": 4.97}}, "notes_on_the_results": {"remarks": ["One melt gave no relaxation. The relaxation stalled."]}, "run_times": ["r²SCAN+rVV10 relaxation, perturbation theory with a field and Allen–Feldman sums in our DFT code, 5 runs (99 to 102 atoms): 635 to 844 s each on 16 vCPUs (AMD EPYC)."]}